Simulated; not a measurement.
{"formula": "BaSi2S5", "space_group": "Fd-3m", "property": "electronic permittivity and Born charges", "method": {"name": "HSE06 perturbation theory, with the ions held, on the structure from r²SCAN+rVV10", "program": "dft", "known_error": "In our tests of HSE06 on 19 crystals without moments, the electronic permittivity was typically 2% from the measured one, and at worst 35% too low."}, "notes": ["The indices and the reflectance, at normal incidence, hold well below the gap and above the vibrations, and the polarisability is by Clausius and Mossotti's relation.", "Tensors have x along a and y in the plane of a and b, and a Born tensor is that of the atom at its site's listed position, with a row for each direction of the field. An element's sites are numbered in the structure's order.", "The remaining notes are on the crystal's structure and ground state.", "The gap in r²SCAN+rVV10 is typically 20 to 30% too narrow, by our tests."], "caution": "Some of these results are doubtful; see the notes after them.", "structure": {"origin_choice": 2, "cell": {"a": 14.706}, "sites": [["Ba", "16c", 0, 0, 0], ["Si", "32e", 0.2928, 0.2928, 0.2928], ["S", "32e", 0.2117, 0.2117, 0.2117], ["S", "48f", 0.4548, 0.125, 0.125]], "relaxed_in": "r²SCAN+rVV10", "starting_structure": "a guess, made by putting other elements into another crystal's structure, and relaxing or resizing it with learned potentials"}, "values": {"electronic_permittivity": 4.26, "refractive_index": 2.06, "principal_refractive_indices": [2.065, 2.065, 2.065], "birefringence": 0.0, "reflectance_below_the_gap": 0.121, "electronic_polarisability_Å3_per_formula_unit": 24.7, "electronic_permittivity_tensor": [[4.26, 0, 0], [0, 4.26, 0], [0, 0, 4.26]], "born_charges_e": [{"site": "Ba", "mean": 3.04, "tensor": [[3.04, -0.13, -0.13], [-0.13, 3.04, -0.13], [-0.13, -0.13, 3.04]]}, {"site": "Si", "mean": 2.46, "tensor": [[2.46, 0.25, 0.25], [0.25, 2.46, 0.25], [0.25, 0.25, 2.46]]}, {"site": "S1", "mean": -1.95, "tensor": [[-1.95, -0.45, -0.45], [-0.45, -1.95, -0.45], [-0.45, -0.45, -1.95]]}, {"site": "S2", "mean": -1.35, "tensor": [[-1.42, 0, 0], [0, -1.32, 0.72], [0, 0.72, -1.32]]}]}, "ground_state": {"method": "r²SCAN+rVV10", "program": "dft", "energy_above_hull_meV_per_atom": 0, "magnetic_order": "none"}, "notes_on_the_results": {"notes": ["Those differ slightly, which adds to the error of any difference between the runs, and can by itself fail a check.", "The field's k-mesh was a little too coarse. So HSE06's response is corrected by two thirds of the change that r²SCAN shows from that mesh to a converged one, since HSE06's electronic permittivity changed by about that share in our tests. Uncorrected, the mean electronic permittivity is 4.20.", "The structure's stability wasn't tested in HSE06. In r²SCAN+rVV10 a vibration at Γ is imaginary, at 29i cm⁻¹."]}, "run_times": {"this_property": ["HSE06 single point (32 atoms, 4 k-points): 8 s on 16 vCPUs (AMD EPYC).", "HSE06 DFPT permittivity and Born charges with their ground state (32 atoms, 4 k-points): 88 s on 32 vCPUs (AMD EPYC).", "r²SCAN DFPT permittivity and Born charges with their ground state (32 atoms, 4 k-points): 18 s on 16 vCPUs (AMD EPYC).", "r²SCAN DFPT permittivity and Born charges with their ground state (32 atoms, 16 k-points, further k-points of its own for the field's response): 19 s on 16 vCPUs (AMD EPYC).", "Together these used 59 vCPU-minutes."]}}